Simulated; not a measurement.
{"formula": "P3Te2O12", "space_group": "R-3", "property": "Bader charges", "method": {"name": "r²SCAN, with Bader's analysis of the density", "program": "our DFT code", "known_error": "In our tests on over 100 crystals, our DFT code's and VASP's mean charges of an element differed by 0.01 e in the median, and by about 0.3 e at most, in perchlorates, where our DFT code's match a calculation with all the electrons."}, "notes": ["Sites are numbered by element in the order of the structure's list, and are given only where an element's atoms differ by 0.05 e or more.", "A Bader charge is not an oxidation state: in a salt it's usually smaller, and in an alloy it also counts how the atoms share the space.", "Our own script averages the atoms' charges, and gives any maximum of the density on a bond between two like atoms of a non-metal or metalloid to those atoms.", "The values leave out spin–orbit coupling.", "The remaining notes are on the crystal's structure and ground state.", "r²SCAN can choose the wrong magnetic order, or give one to a crystal that really has none."], "caution": "The crystal's structure or ground state is in some doubt; see the notes after the results.", "values": {"mean_charges_e": {"P": 3.87, "Te": 2.82, "O": -1.44}, "charges_of_unlike_sites_e": {"Te1": 3.04, "Te2": 2.61, "O1": -1.48, "O2": -1.42, "O3": -1.43, "O4": -1.43}, "mean_basin_volumes_Å3": {"P": 2.9, "Te": 12.7, "O": 16.2}}, "structure": {"cell": {"a": 8.611, "c": 21.924}, "sites": [["P", "18f", 0.0021, 0.3023, 0.2537], ["Te", "6c", 0, 0, 0.1579], ["Te", "6c", 0, 0, 0.3623], ["O", "18f", 0.0185, 0.7596, 0.6814], ["O", "18f", 0.0341, 0.1945, 0.5799], ["O", "18f", 0.0771, 0.2284, 0.8938], ["O", "18f", 0.0856, 0.2134, 0.2126]], "relaxed_in": "r²SCAN", "starting_structure": "a calculated one from the Materials Project"}, "ground_state": {"method": "r²SCAN", "program": "our DFT code", "energy_above_hull_meV_per_atom": 57, "magnetic_order": "ferromagnetic", "kind_of_order_is_decided_in_this_method": false}, "notes_on_the_results": {"notes": ["The basins leave out 3% of the cell, where the density is under 0.001 electrons per bohr³.", "The remaining notes are on the crystal's structure and ground state.", "The magnetic order is undecided, since no order with opposed spins was tried.", "In r²SCAN, a gap as narrow as this crystal's is often half the real one, or less.", "By the formula's charges, its Te has a partly filled s shell, so in the real crystal those ions may split into two valences, and have no moments. In our tests the lowest forms of BaBiO₃, SrBiO₃ and BiO₂ had two Bi sites and no moments."]}, "run_times": {"this_property": ["Our DFT code, r²SCAN single point with Bader charges (34 atoms, 98 k-points, spin-polarised): 39 s on 16 vCPUs (AMD EPYC)."]}}